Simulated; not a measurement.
{"formula": "Rh6Sn3B2Bi2", "space_group": "P-62m", "property": "Bader charges", "method": {"name": "r²SCAN, with Bader's analysis of the density", "program": "our DFT code", "known_error": "In our tests on over 100 crystals, our DFT code's and VASP's mean charges of an element differed by 0.01 e in the median, and by about 0.3 e at most, in perchlorates, where our DFT code's match a calculation with all the electrons."}, "notes": ["A Bader charge is not an oxidation state: in a salt it's usually smaller, and in an alloy it also counts how the atoms share the space.", "Our own script averages the atoms' charges, and gives any maximum of the density on a bond between two like atoms of a non-metal or metalloid to those atoms.", "Electrons between the atoms, as in an electride, count as an atom's unless the density has a maximum there.", "The values leave out spin–orbit coupling."], "values": {"mean_charges_e": {"Rh": -0.5, "Sn": 0.67, "B": 0.11, "Bi": 0.39}, "mean_basin_volumes_Å3": {"Rh": 17.0, "Sn": 18.5, "B": 7.0, "Bi": 23.8}}, "structure": {"cell": {"a": 6.695, "c": 5.643}, "sites": [["Rh", "6i", 0.2469, 0, 0.2507], ["Sn", "3f", 0.5985, 0, 0], ["B", "1a", 0, 0, 0], ["B", "1b", 0, 0, 0.5], ["Bi", "2d", "1/3", "2/3", 0.5]], "relaxed_in": "r²SCAN", "starting_structure": "a calculated one, made by putting other elements into a structure from the Materials Project or the Crystallography Open Database and relaxing it with the learned potential PET-OMat"}, "ground_state": {"method": "r²SCAN", "program": "our DFT code", "energy_above_hull_meV_per_atom": 34, "magnetic_order": "none"}, "run_times": {"this_property": ["Our DFT code, r²SCAN single point with Bader charges (13 atoms, 576 k-points): 55 s on 4 vCPUs (AMD EPYC)."]}}